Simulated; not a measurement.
{"formula": "YPS", "space_group": "Pnma", "property": "large polarons", "method": {"name": "r²SCAN, by Fröhlich's model and Feynman's solution of it, from the band masses, the Born charges and the vibrations at Γ", "program": "dft", "known_error": "In our tests on six simple semiconductors and halides, the electrons' coupling lay within 20% of the value that follows from measurements in five (listed by Devreese, arXiv:cond-mat/0004497) and was half of it in CuCl (whose measured phonon we took from memory), and holes, edges of d or f bands and compounds of Pb, Bi or Po weren't tested."}, "notes": ["Masses are in electron masses, at the polar phonons' energy from each band edge, and α is the Fröhlich coupling. The model leaves out short-range forces, which can trap a carrier whatever its α.", "Here k is in the reciprocal vectors of the cell that is given."], "caution": "Some of these results are doubtful; see the notes after them.", "values": {"electron_frohlich_coupling": 0.55, "electron_polaron_binding_meV": 18, "electron_polaron_mass_m_e": 0.37, "hole_frohlich_coupling": null, "hole_polaron_binding_meV": null, "hole_polaron_mass_m_e": null, "mean_longitudinal_polar_phonon_meV": 32}, "structure": {"cell": {"a": 5.378, "b": 5.335, "c": 16.744}, "sites": [["Y", "4c", 0.0124, 0.25, 0.147], ["Y", "4c", 0.4855, 0.25, 0.8619], ["P", "8d", 0.2043, 0.5386, 0.9972], ["S", "4c", 0.0089, 0.25, 0.3162], ["S", "4c", 0.4867, 0.25, 0.6888]], "relaxed_in": "r²SCAN", "starting_structure": "a calculated one from the Materials Project"}, "ground_state": {"method": "r²SCAN", "program": "dft", "energy_above_hull_meV_per_atom": 0, "magnetic_order": "none"}, "notes_on_the_results": {"notes": ["ε∞ is 10.72 and ε₀ is 18.0, and 1/ε∞ − 1/ε₀, as a mean over directions, is 0.0378. The longitudinal polar modes that screen most lie between 16 and 38 meV.", "Electrons, at the zone-boundary point k = (0.5, 0, 0): the conductivity mass is 0.32, and α uses ⟨√m⟩² = 0.48, over 2 bands. Summed over the polar modes, α is 0.55, and with a mean phonon of 33 meV the length √(ħ/2mω) is 15.6 Å. The polaron is bound by 18.0 meV, and its mass is 0.37. With the band's anisotropy, the coupling adds to the polaron's mass, to first order, as α = 0.83 would in a round band. By direction and band, the masses run from about 0.090 to 10 or more, so one mass stands for them only roughly.", "Holes, at a point near k = (0.3, 0.01, 0.03): the conductivity mass is 1.0, and α uses ⟨√m⟩² = 0.89. Summed over the polar modes, α is 0.74, and with a mean phonon of 32 meV the length √(ħ/2mω) is 11.5 Å. The polaron is bound by 24.1 meV, and its mass is 1.2. The conductivity mass and the polaron's mass are unsure, since they depend on how the band is interpolated and averaged between the calculated directions. None of these numbers for the holes counts as a value, since in r²SCAN another valley at the zone-boundary point k = (0.5, 0, 0.5), or a flat stretch of the band, lies within 0.05 eV of their edge, and the model leaves that out.", "Each band within 0.12 eV of an edge is calculated out to 0.4 Å⁻¹ from it, and interpolated smoothly between the calculated directions. The conductivity mass is from the carriers' mean squared speed in those bands, by Boltzmann's weights. Their kT is set to two fifths of the phonons' energy, so that a parabolic band's current would be carried at that energy.", "For the coupling and the range of masses, a band is taken as a parabola in each direction, which understates α and the polaron's mass where it flattens further out. Where it doesn't reach the phonons' energy, the parabola is fitted where it comes nearest to that, and is rough. In the coupling, a split-off band counts by its Boltzmann factor at 300 K, or is left out if it's over 0.04 eV away and flat in some direction. A polaron's mass is the conductivity mass times the factor that Feynman's whole solution gives for the ellipsoid that best fits its band.", "With so narrow a calculated gap, ε∞ and a light band's mass can be far off, and the polarons' values with them.", "The remaining notes are on the crystal's structure and ground state.", "At its size, the gap in r²SCAN is typically 20 to 40% too narrow, by our tests, and can be under half the real one."]}, "run_times": {"this_property": ["r²SCAN DFPT Γ-point phonons, permittivity and Born charges with their ground state (24 atoms, 100 k-points, 243-point k-mesh for the density and further k-points of its own for the field's response): 6.1 min on 16 vCPUs (AMD EPYC).", "r²SCAN single point with band energies, 5 runs (24 atoms, 50 k-points): from 9 s (bands at 8 k-points) to 53 s (bands at 393 k-points) on 16 vCPUs (AMD EPYC), summing to 1.9 min.", "r²SCAN single point with band energies (24 atoms, 50 k-points, bands at 1 k-point): 17 s on 4 vCPUs (AMD EPYC).", "Together these used 2.1 vCPU-hours."]}}